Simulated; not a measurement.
{"formula": "VO(PO4)", "space_group": "P4/n", "property": "infrared spectrum", "method": {"name": "r²SCAN+rVV10, from the harmonic vibrations at Γ and the Born charges, with the response to a field in r²SCAN", "program": "dft", "known_error": "In our tests of r²SCAN on 200 measured infrared and Raman lines of 41 crystals, half of the frequencies were within 1.6% and nine in ten within 7%, soft ones worst, but no intensity was compared with a measurement."}, "notes": ["By symmetry, the optical modes are 5Ag + 4Bg + 6Eg, seen in Raman spectra alone; 5Au + 5Eu, seen in infrared spectra alone; and 3Bu, seen in neither.", "Only a few kinds of bond are examined in naming a mode's motion, so it may also stretch others.", "The lines are at their harmonic, transverse frequencies. Stability away from Γ wasn't calculated. Intensities are areas, averaged over directions and for a mole of the formula as it's written. A relative one has the largest as 100, and is null where symmetry forbids the line. Brackets give the direction of the field that is absorbed. Only the main shares of the kinetic energy are given.", "The remaining notes are on the crystal's structure and ground state.", "In our tests on thirteen oxides of pentavalent V, the gap in r²SCAN was from 13% narrower than the measured one to 30% wider, and more often wider."], "values": {"infrared_active_lines": 10, "strongest_line_cm-1": 994, "its_intensity_km_per_mol": 5564, "total_intensity_km_per_mol": 10723, "highest_polar_longitudinal_frequency_cm-1": 1221, "lines": [{"frequency_cm-1": 138, "symmetry": "Eg", "relative_intensity": null, "raman_active": true, "kinetic_energy": "O 50%, V 43%"}, {"frequency_cm-1": 170, "symmetry": "Bg", "relative_intensity": null, "raman_active": true, "kinetic_energy": "O 73%, P 27%"}, {"frequency_cm-1": 170, "symmetry": "Ag", "relative_intensity": null, "raman_active": true, "kinetic_energy": "O 81%, V 19%"}, {"frequency_cm-1": 199, "symmetry": "Eg", "relative_intensity": null, "raman_active": true, "kinetic_energy": "O 83%"}, {"frequency_cm-1": 234, "symmetry": "Eu (⊥ c)", "relative_intensity": 5, "raman_active": false, "kinetic_energy": "O 92%"}, {"frequency_cm-1": 270, "symmetry": "Ag", "relative_intensity": null, "raman_active": true, "kinetic_energy": "V 55%, O 45%"}, {"frequency_cm-1": 299, "symmetry": "Eu (⊥ c)", "relative_intensity": 3, "raman_active": false, "kinetic_energy": "O 93%"}, {"frequency_cm-1": 316, "symmetry": "Eg", "relative_intensity": null, "raman_active": true, "kinetic_energy": "O 79%, P 16%"}, {"frequency_cm-1": 324, "symmetry": "Au (∥ c)", "relative_intensity": 0, "raman_active": false, "kinetic_energy": "O 47%, V 43%"}, {"frequency_cm-1": 351, "symmetry": "Bu", "relative_intensity": null, "raman_active": false, "kinetic_energy": "O 100%"}, {"frequency_cm-1": 364, "symmetry": "Eu (⊥ c)", "relative_intensity": 47, "raman_active": false, "kinetic_energy": "O 57%, V 36%"}, {"frequency_cm-1": 367, "symmetry": "Au (∥ c)", "relative_intensity": 0, "raman_active": false, "kinetic_energy": "O 97%"}, {"frequency_cm-1": 405, "symmetry": "Eg", "relative_intensity": null, "raman_active": true, "kinetic_energy": "O 74%, V 23%"}, {"frequency_cm-1": 410, "symmetry": "Bu", "relative_intensity": null, "raman_active": false, "kinetic_energy": "O 100%"}, {"frequency_cm-1": 447, "symmetry": "Ag", "relative_intensity": null, "raman_active": true, "kinetic_energy": "O 99%"}, {"frequency_cm-1": 467, "symmetry": "Bg", "relative_intensity": null, "raman_active": true, "kinetic_energy": "O 93%"}, {"frequency_cm-1": 583, "symmetry": "Bg", "relative_intensity": null, "raman_active": true, "kinetic_energy": "O 65%, P 35%"}, {"frequency_cm-1": 601, "symmetry": "Eu (⊥ c)", "relative_intensity": 8, "raman_active": false, "kinetic_energy": "O 46%, P 33%, V 21%", "motion": "stretches V–O"}, {"frequency_cm-1": 607, "symmetry": "Au (∥ c)", "relative_intensity": 4, "raman_active": false, "kinetic_energy": "O 58%, P 41%"}, {"frequency_cm-1": 617, "symmetry": "Eg", "relative_intensity": null, "raman_active": true, "kinetic_energy": "O 54%, P 23%, V 23%", "motion": "stretches V–O"}, {"frequency_cm-1": 968, "symmetry": "Bg", "relative_intensity": null, "raman_active": true, "kinetic_energy": "O 69%, P 31%", "motion": "stretches P–O"}, {"frequency_cm-1": 994, "symmetry": "Eu (⊥ c)", "relative_intensity": 100, "raman_active": false, "kinetic_energy": "O 63%, P 37%", "motion": "stretches P–O"}, {"frequency_cm-1": 997, "symmetry": "Eg", "relative_intensity": null, "raman_active": true, "kinetic_energy": "O 59%, P 40%", "motion": "stretches P–O"}, {"frequency_cm-1": 1008, "symmetry": "Au (∥ c)", "relative_intensity": 17, "raman_active": false, "kinetic_energy": "O 75%, V 25%", "motion": "stretches V–O"}, {"frequency_cm-1": 1010, "symmetry": "Ag", "relative_intensity": null, "raman_active": true, "kinetic_energy": "O 75%, V 25%", "motion": "stretches V–O"}, {"frequency_cm-1": 1060, "symmetry": "Bu", "relative_intensity": null, "raman_active": false, "kinetic_energy": "O 100%", "motion": "stretches P–O and V–O"}, {"frequency_cm-1": 1093, "symmetry": "Ag", "relative_intensity": null, "raman_active": true, "kinetic_energy": "O 100%", "motion": "stretches V–O and P–O"}, {"frequency_cm-1": 1166, "symmetry": "Au (∥ c)", "relative_intensity": 8, "raman_active": false, "kinetic_energy": "O 73%, P 27%", "motion": "stretches P–O"}]}, "structure": {"origin_choice": 2, "cell": {"a": 6.006, "c": 4.243}, "sites": [["V", "2c", 0.25, 0.25, 0.2957], ["P", "2a", 0.25, 0.75, 0], ["O", "2c", 0.25, 0.25, 0.667], ["O", "8g", 0.05, 0.6961, 0.7903]], "relaxed_in": "r²SCAN+rVV10", "starting_structure": "a calculated one from the Materials Project"}, "ground_state": {"method": "r²SCAN+rVV10", "program": "dft", "energy_above_hull_meV_per_atom": 0, "magnetic_order": "none"}, "notes_on_the_results": {"notes": ["The Born charges, as means over directions and each element's atoms, are 5.27 for V, 5.17 for P and −2.09 for O. A line's dipole needn't follow from the mean Born charges, since their principal values run from 3.84 to 5.98 for V, from 3.82 to 5.84 for P and from −4.60 to −0.50 for O."]}, "run_times": {"this_property": ["r²SCAN+rVV10 finite-difference Γ-point phonons with their ground state (14 atoms, 128 k-points): 47 s on 16 vCPUs (AMD EPYC).", "r²SCAN DFPT permittivity and Born charges with their ground state (14 atoms, 128 k-points, further k-points of its own for the field's response): 7 s on 16 vCPUs (AMD EPYC).", "Together these used 14 vCPU-minutes."]}}